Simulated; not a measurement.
{"formula": "La2Ir3Sb4", "space_group": "Pnma", "property": "orbital make-up of the electronic states", "method": {"name": "r²SCAN, with Löwdin's projections of the states", "program": "our DFT code", "known_error": "In our tests on 61 crystals, our DFT code and VASP agreed within 0.05 eV on a centre and 1 point on a share nine times in ten, but another choice of orbitals often changes a share by 10 to 60% of itself, and typically moves a centre by 0.1 eV, or by 0.3 for an early metal's d and 0.7 for a metal's p."}, "notes": ["Our DFT code projects the states on free atoms' orbitals, made orthogonal by Löwdin's method, and our own script averages over energy, so counts and shares are approximate.", "A shell's centre is the mean energy of the middle 80% of its filled states, over all its element's atoms, and its marks are the means around their 10% and 90% points. Its count includes its share of the bonds, so a formally empty shell has one too.", "Energies are from the Fermi level, and states are counted down to −12 eV, or −17 for La 5d, Sb 5s and Sb 5p. A shell may have gaps between its marks, so its centre is a mean and needn't be a level. Weight in a distant band can pull a mark far out, and the centre too.", "Densities of states are of both spins, and are converged to about 5%, except beside narrow peaks and in dips. Those at the Fermi level are averaged over about 0.1 eV, so beside a steep edge they take in its tail.", "The rest of the states lies in shells that aren't named, such as most elements' outer s, or in no orbital, as between the atoms. Most metals' empty p shells aren't projected on, so their neighbours' counts and shares take in part of that weight.", "The d shell of La is wide enough to take in part of the neighbours' states, so its weight in the filled states and at the Fermi level can be too high.", "The f shell of La is empty in the free atom, so its count is mixed in from other states, and its weight in the filled states and at the Fermi level depends much on the projection.", "These states are calculated without spin–orbit coupling, which would split Ir 5d and Sb 5p."], "values": {"filled_shells": {"La 5d": {"electrons_per_atom": 2.2, "centre_eV": -2.71, "lower_mark_eV": null, "upper_mark_eV": -0.5}, "La 4f": {"electrons_per_atom": 0.2, "centre_eV": -1.78, "lower_mark_eV": -5.1, "upper_mark_eV": -0.2}, "Ir 5d": {"electrons_per_atom": 8.2, "centre_eV": -2.89, "lower_mark_eV": -5.0, "upper_mark_eV": -1.1}, "Sb 5s": {"electrons_per_atom": 1.5, "centre_eV": -10.03, "lower_mark_eV": -11.4, "upper_mark_eV": -5.2}, "Sb 5p": {"electrons_per_atom": 3.3, "centre_eV": -3.72, "lower_mark_eV": -6.0, "upper_mark_eV": -0.9}}, "states_at_the_fermi_level_per_eV_per_atom": 0.58, "mean_states_per_eV_per_atom_in_ranges_from_the_fermi_level": {"−1.5 to 0 eV": 0.63, "−0.3 to 0 eV": 0.46, "0 to 0.3 eV": 0.51, "0 to 1.5 eV": 0.38}, "shares_at_the_fermi_level_percent": {"Ir 5d": 33, "Sb 5p": 29, "La 5d": 23, "La 4f": 5, "Sb 5s": 3, "the rest": 7}, "states_at_the_fermi_level_per_eV_per_atom_of_its_element": {"La 5d": 0.6, "La 4f": 0.13, "Ir 5d": 0.57, "Sb 5s": 0.04, "Sb 5p": 0.38}}, "structure": {"cell": {"a": 16.373, "b": 4.622, "c": 11.043}, "sites": [["La", "4c", 0.005, 0.25, 0.2483], ["La", "4c", 0.2497, 0.25, 0.0868], ["Ir", "4c", 0.0565, 0.25, 0.9657], ["Ir", "4c", 0.0916, 0.25, 0.5562], ["Ir", "4c", 0.3193, 0.25, 0.7773], ["Sb", "4c", 0.1517, 0.25, 0.7746], ["Sb", "4c", 0.2066, 0.25, 0.3846], ["Sb", "4c", 0.3963, 0.25, 0.5624], ["Sb", "4c", 0.4319, 0.25, 0.9493]], "relaxed_in": "r²SCAN", "starting_structure": "a calculated one from the Materials Project"}, "ground_state": {"method": "r²SCAN", "program": "our DFT code", "energy_above_hull_meV_per_atom": 0, "magnetic_order": "none"}, "notes_on_the_results": {"notes": ["Part of La 5d lies far down, among the s bands, which pull its lower mark down to −8.3 eV, so that isn't given as a value.", "Within 1.5 eV of the Fermi level the density of states, per eV and atom and averaged over about 0.1 eV, is highest (0.88) at the lower end of that range. Within 1.5 eV of the Fermi level it is lowest (0.16) at +0.80 eV."]}, "run_times": {"this_property": ["Our DFT code, r²SCAN single point with density of states (36 atoms, 96 k-points, 336-point k-mesh for the density of states): 6.3 min on 16 vCPUs (AMD EPYC)."]}}